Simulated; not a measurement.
{"formula": "Mg2Co3", "space_group": "C2/m", "property": "relaxed structure and formation energy", "method": {"name": "r²SCAN", "program": "dft", "known_error": "On magnetic metals in our tests, it missed measured formation enthalpies by 0.08 eV per atom and volumes by 2% on average. Its competing phases and elements may have used any of our builds. Put on one zero, their energies agreed within 0.13 meV per atom in nine of ten, but about one magnetic run in fifty ended in another state."}, "notes": ["A learned potential took the relaxation's first steps, and DFT finished it. No distortion of lower symmetry was looked for, except any that an order of spins or orbitals brings, so the crystal may be unstable against one.", "The hull is built from a list of measured and predicted phases of these elements, in the same method. Most of those were relaxed by a learned potential and then loosely by DFT, which in a few left the potential's cell as it was.", "In our tests the cohesive energies of 22 transition metals missed by 0.4 eV per atom on average, and a compound carries its elements' errors in proportion.", "The states at the Fermi level are averaged over about 0.1 eV.", "A label such as Mg1 counts that element's sites, in the structure's order.", "The formation energy is relative to hcp Mg and ferromagnetic fcc Co (lower in r²SCAN than its usual form).", "Our list of phases has no other structure of this formula, so none was compared.", "r²SCAN puts the magnetic metals Cr, Fe and Co too low in energy beside many of their compounds, so one that has been made can seem unstable, most of all where that element is among its competing phases. In our tests, the formation energies of CoSb, Co₂P, Zr₂Co, HfCo₂, FeGe, FeSi and Cr₃Si lay about 0.1 to 0.2 eV per atom above measured ones, but those of Pt's alloys with Cr or Fe (CrPt₃, FePt, FePt₃ and Fe₃Pt) lay about as far below.", "r²SCAN can give a metal moments that are too large, or that the real one lacks, and can choose the wrong order."], "values": {"formation_energy_eV_per_atom": 0.04, "energy_above_hull_meV_per_atom": 40, "cohesive_energy_eV_per_atom": 3.48, "band_gap_eV": 0.0, "states_at_fermi_level_per_eV_per_atom": 0.66, "unenhanced_sommerfeld_coefficient_mJ_per_K2_per_mol_of_atoms": 1.55, "density_g_per_cm3": 5.42, "volume_Å3_per_atom": 13.82, "magnetic_order": "ferromagnetic", "kind_of_order_is_decided_in_this_method": true, "net_moment_μB_per_formula_unit": 4.84, "dimensions_of_bonding": 3, "is_polar": false, "nearest_neighbours_Å": {"Co–Co": 2.34, "Mg–Co": 2.66, "Mg–Mg": 2.72}, "neighbours": {"Mg1": "8 Co at 2.68 to 2.92 Å and 7 Mg at 2.87 to 3.14 Å", "Mg2": "4 Mg (1 at 2.72, 2 at 2.90 and 1 at 2.97 Å) and 12 Co at 2.72 to 2.97 Å", "Mg3": "12 Co at 2.81 to 2.87 Å and 4 Mg (2 at 2.94 and 2 at 2.97 Å)", "Mg4": "6 Co (2 at 2.66, 2 at 2.67 and 2 at 2.68 Å) and 8 Mg (2 at 2.72 to 2.76 and 6 at 3.11 to 3.35 Å)", "Mg5": "10 Co at 2.74 to 2.91 Å and 6 Mg at 2.89 to 3.35 Å", "Co1": "6 Co (4 at 2.45 and 2 at 2.51 Å) and 6 Mg (2 at 2.68 and 4 at 2.82 Å) [icosahedron]", "Co2": "5 Co (2 at 2.42, 1 at 2.47 and 2 at 2.50 Å) and 7 Mg at 2.66 to 2.92 Å [icosahedron]", "Co3, Co4 and Co5": "6 Co at 2.34 to 2.51 Å and 6 Mg at 2.67 to 2.91 Å [icosahedron]", "Co6": "5 Co at 2.38 to 2.46 Å and 7 Mg at 2.68 to 2.97 Å [icosahedron]"}, "lowest_mixture_of_other_formulas": [{"formula": "Co", "share_of_atoms": 0.6}, {"formula": "Mg", "share_of_atoms": 0.4}], "energy_above_that_mixture_meV_per_atom": 40}, "structure": {"cell": {"a": 18.158, "b": 4.819, "c": 8.01, "beta": 99.62}, "sites": [["Mg", "4i", 0.0252, 0, 0.6794], ["Mg", "4i", 0.283, 0, 0.5815], ["Mg", "4i", 0.2883, 0, 0.9543], ["Mg", "4i", 0.4263, 0, 0.5232], ["Mg", "4i", 0.4475, 0, 0.1204], ["Co", "2a", 0, 0, 0], ["Co", "4i", 0.1336, 0, 0.4616], ["Co", "4i", 0.1339, 0, 0.956], ["Co", "4i", 0.2102, 0, 0.2347], ["Co", "8j", 0.096, 0.2573, 0.19], ["Co", "8j", 0.1694, 0.2535, 0.7232]], "relaxed_in": "r²SCAN", "before_relaxation": {"source": "a guess, made by putting other elements into another crystal's structure, and relaxing or resizing it with learned potentials", "space_group": "C2/m", "cell": {"a": 18.042, "b": 4.822, "c": 7.971, "beta": 99.1}, "sites": [["Mg", "4i", 0.0274, 0, 0.6789], ["Mg", "4i", 0.2829, 0, 0.5812], ["Mg", "4i", 0.2885, 0, 0.9538], ["Mg", "4i", 0.4257, 0, 0.5191], ["Mg", "4i", 0.4472, 0, 0.1189], ["Co", "2a", 0, 0, 0], ["Co", "4i", 0.1326, 0, 0.4558], ["Co", "4i", 0.1335, 0, 0.9611], ["Co", "4i", 0.213, 0, 0.233], ["Co", "8j", 0.0938, 0.258, 0.1948], ["Co", "8j", 0.1702, 0.2504, 0.7253]]}}, "notes_on_the_results": {"notes": ["The relaxed crystal is itself among the listed phases, one built by analogy with a form of Mg₂Ir₃."]}, "run_times": {"relaxation_and_ground_state": ["The learned potential PET-OMat, first guess at the structure, which DFT may not use (25 atoms): 7 s on 4 vCPUs (Intel Xeon).", "r²SCAN single point, 55 runs: from 14 s (25 atoms, 120 k-points, light settings) to 3.9 min (25 atoms, 120 k-points, spin-polarised, light settings) on 16 vCPUs, summing to 70 min.", "r²SCAN relaxation, 5 runs (spin-polarised): from 83 s (25 atoms, 135 k-points, 6 steps) to 7.3 min (50 atoms, 80 k-points, 13 steps) on 16 vCPUs (Intel Xeon), summing to 18 min.", "r²SCAN single point with band energies (25 atoms, 240 k-points, bands at 193 k-points, spin-polarised): 3.7 min on 16 vCPUs (Intel Xeon).", "Together these used 24 vCPU-hours."]}}